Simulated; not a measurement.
{"formula": "Hf3V2Al6", "space_group": "Pmmn", "property": "relaxed structure and formation energy", "method": {"name": "r²SCAN", "program": "dft", "known_error": "On magnetic metals in our tests, it missed measured formation enthalpies by 0.08 eV per atom and volumes by 2% on average. Its competing phases and elements may have used any of our builds. Put on one zero, their energies agreed within 0.13 meV per atom in nine of ten, but about one magnetic run in fifty ended in another state."}, "notes": ["A learned potential took the relaxation's first steps, and DFT finished it. No distortion of lower symmetry was looked for, except any that an order of spins or orbitals brings, so the crystal may be unstable against one.", "In our tests the cohesive energies of 22 transition metals missed by 0.4 eV per atom on average, and a compound carries its elements' errors in proportion.", "The states at the Fermi level are averaged over about 0.1 eV.", "A label such as Hf1 counts that element's sites, in the structure's order.", "The formation energy is relative to hcp Hf, bcc V and fcc Al.", "Our list of phases has no other structure of this formula, so none was compared.", "r²SCAN can give a metal moments that are too large, or that the real one lacks, and can choose the wrong order."], "values": {"formation_energy_eV_per_atom": -0.401, "energy_above_hull_meV_per_atom": 69, "cohesive_energy_eV_per_atom": 4.94, "band_gap_eV": 0.0, "states_at_fermi_level_per_eV_per_atom": 0.47, "unenhanced_sommerfeld_coefficient_mJ_per_K2_per_mol_of_atoms": 1.12, "density_g_per_cm3": 7.02, "volume_Å3_per_atom": 17.2, "magnetic_order": "antiferromagnetic", "kind_of_order_is_decided_in_this_method": true, "net_moment_μB_per_formula_unit": 0.0, "formation_energy_with_spin_orbit_eV_per_atom": -0.401, "band_gap_with_spin_orbit_eV": 0.0, "states_at_fermi_level_with_spin_orbit_per_eV_per_atom": 0.48, "dimensions_of_bonding": 3, "is_polar": false, "nearest_neighbours_Å": {"V–Al": 2.58, "Al–Al": 2.6, "Hf–Al": 2.79}, "neighbours": {"Hf1": "7 Al at 2.79 to 2.99 Å, 4 V at 3.11 Å and 4 Hf at 3.48 Å", "Hf2": "9 Al at 2.84 to 3.00 Å, 2 V at 3.03 Å and 4 Hf (2 at 3.48 and 2 at 3.68 Å)", "V": "6 Al (2 at 2.58, 2 at 2.64 and 2 at 2.84 Å), 2 V at 2.71 Å and 4 Hf (2 at 3.03 and 2 at 3.11 Å) [icosahedron]", "Al1": "3 Hf (1 at 2.79 and 2 at 2.99 Å), 4 Al (2 at 2.81 and 2 at 3.11 Å) and 4 V at 2.84 Å", "Al2": "4 V at 2.64 Å, 4 Hf (2 at 2.99 and 2 at 3.00 Å) and 4 Al (2 at 3.04 and 2 at 3.11 Å) [distorted icosahedron]", "Al3": "2 V at 2.58 Å, 3 Al (2 at 2.63 and 1 at 3.04 Å) and 4 Hf (1 at 2.84, 2 at 2.90 and 1 at 3.00 Å)", "Al4": "5 Al at 2.60 to 2.82 Å and 5 Hf (2 at 2.84, 1 at 2.85 and 2 at 2.98 Å)"}, "lowest_mixture_of_other_formulas": [{"formula": "Hf2VAl3", "space_group": "R-3m", "share_of_atoms": 0.545, "formation_energy_eV_per_atom": -0.486, "structure_is_from": "Alexandria"}, {"formula": "HfV2Al4", "space_group": "I4/mmm", "share_of_atoms": 0.318, "formation_energy_eV_per_atom": -0.425, "structure_is_by_analogy": true}, {"formula": "HfAl2", "space_group": "P6_3/mmc", "share_of_atoms": 0.136, "formation_energy_eV_per_atom": -0.512, "structure_is_from": "the Materials Project"}], "energy_above_that_mixture_meV_per_atom": 69}, "structure": {"origin_choice": 2, "cell": {"a": 5.421, "b": 8.936, "c": 7.812}, "sites": [["Hf", "2a", 0.25, 0.25, 0.2156], ["Hf", "4e", 0.25, 0.5329, 0.6546], ["V", "4c", 0, 0, 0], ["Al", "2a", 0.25, 0.25, 0.8583], ["Al", "2b", 0.25, 0.75, 0.9474], ["Al", "4e", 0.25, 0.5635, 0.2721], ["Al", "4f", 0.0104, 0.25, 0.5399]], "relaxed_in": "r²SCAN", "before_relaxation": {"source": "a guess, made by putting other elements into another crystal's structure, and relaxing or resizing it with learned potentials", "space_group": "Pmmn", "origin_choice": 2, "cell": {"a": 5.391, "b": 8.868, "c": 7.8}, "sites": [["Hf", "2a", 0.25, 0.25, 0.2122], ["Hf", "4e", 0.25, 0.5321, 0.6562], ["V", "4c", 0, 0, 0], ["Al", "2a", 0.25, 0.25, 0.8593], ["Al", "2b", 0.25, 0.75, 0.9456], ["Al", "4e", 0.25, 0.5643, 0.2704], ["Al", "4f", 0.0104, 0.25, 0.5392]]}}, "notes_on_the_results": {"notes": ["The values with spin–orbit coupling rest on a further run, with no atom moved and the spins started along c. All the others leave it out. The coupling's change in the states at the Fermi level is only rough, above all near a band's edge, since its tetrahedra aren't corrected for the bands' curvature.", "The hull is built from a list of measured and predicted phases of these elements, in the same method. Most of those were relaxed by a learned potential and then loosely by DFT, which in a few left the potential's cell as it was. Where a further search of such a phase's structure and magnetic order ended lower and lowers the hull, that result counts.", "The relaxed crystal is itself among the listed phases, one built by analogy with a form of Hf₃V₂Ga₆."]}, "run_times": {"relaxation_and_ground_state": ["The learned potential PET-OMat, first guess at the structure, which DFT may not use (22 atoms): 17 s on 4 vCPUs (AMD EPYC).", "r²SCAN single point, 2 runs (22 atoms, 24 k-points, spin-polarised): 53 to 58 s each on 4 vCPUs (Intel Xeon).", "r²SCAN single point, 27 runs: from 13 s (22 atoms, 144 k-points, spin-polarised, light settings) to 3.3 min (44 atoms, 72 k-points, spin-polarised, light settings) on 16 vCPUs, summing to 38 min.", "r²SCAN relaxation, 3 runs (22 atoms, 120 k-points, spin-polarised): from 68 s (5 steps) to 1.7 min (6 steps) on 16 vCPUs (Intel Xeon), summing to 4.2 min.", "r²SCAN single point (44 atoms, 72 k-points, spin-polarised, light settings): 4.6 min on 16 vCPUs (Intel Xeon).", "r²SCAN single point with band energies (22 atoms, 240 k-points, bands at 201 k-points, spin-polarised): 60 s on 16 vCPUs (AMD EPYC).", "r²SCAN single point with density of states (22 atoms, 54 k-points, 432-point k-mesh for the density of states, spin-polarised): 39 s on 16 vCPUs (Intel Xeon).", "r²SCAN+SOC single point with density of states (22 atoms, 54 k-points, 432-point k-mesh for the density of states): 80 s on 16 vCPUs (AMD EPYC).", "Together these used 13 vCPU-hours."]}}